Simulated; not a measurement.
{"formula": "B2H6", "space_group": "P2_1/c", "property": "lattice thermal conductivity", "of": {"temperature_K": 600}, "method": {"name": "the phonons' Boltzmann equation with three-phonon, four-phonon and isotope scattering, and wave-like tunnelling between branches, on forces from r²SCAN+rVV10", "program": "The DFT code, phono3py 4.13 and FourPhonon 1.3, with our own scripts for the force constants", "known_error": "In our tests near 300 K, some in PBEsol, crystals that were too anharmonic for this method or had imaginary modes came out at 0.3 to 4 times the measured value."}, "notes": ["Wavevectors q are in the reciprocal axes of the conventional cell.", "The remaining notes are on the crystal's structure and ground state.", "In a crystal of molecules, the gap in r²SCAN+rVV10 was typically 35 to 45% narrower than by G₀W₀ in our tests."], "caution": "Some of these results are doubtful; see the notes after them.", "values": {"conductivity_W_per_m_K": null}, "structure": {"cell": {"a": 4.222, "b": 6.114, "c": 6.011, "beta": 115.87}, "sites": [["B", "4e", 0.1469, 0.0437, 0.1471], ["H", "4e", 0.0992, 0.5077, 0.821], ["H", "4e", 0.143, 0.6322, 0.5202], ["H", "4e", 0.3907, 0.1544, 0.1693]], "relaxed_in": "r²SCAN+rVV10", "starting_structure": "a measured one from the Crystallography Open Database"}, "ground_state": {"method": "r²SCAN+rVV10", "program": "dft", "energy_above_hull_meV_per_atom": 14, "magnetic_order": "none"}, "notes_on_the_results": {"notes": ["The conductivity isn't settled, since the calculation gives its phonons a mean width of 92.5% of their frequencies, counting none as over 100%, which is too wide for the method, whose limit is 8%. That width may be the method's error, since the crystal has stiff bonds, with phonons up to 2701 cm⁻¹, and where such bonds swing, as in a molecular ion, this method can overstate four-phonon scattering. Without four-phonon scattering, whose calculated rates are unsure once they are so high, the mean width would be 6.6%. The fitted force constants give no imaginary phonon.", "Much of the heat would pass by tunnelling between modes, which this method overestimates in a crystal of weakly bound layers, chains or molecules. The solution itself came to 6.32 W/(m K), as a mean over directions. That and the figures below may be far off, and count as no values. In our tests, crystals that were too anharmonic mostly came out at 0.4 to 0.9 times their measured conductivities, but CuI at 4 times. The force constants were fitted to the forces in 86 randomly displaced supercells, with Born charges found by perturbation theory with r²SCAN.", "By direction, the solution came to 7.20 W/(m K) along a, 4.98 along b and 7.76 along c, and its principal values are 4.98, 5.81 and 8.16. The lowest lies along b. The lowest isn't settled, since much of it is tunnelling between modes, which this method overestimates across weakly bound layers or chains. The middle principal value, 5.81, may be too high, since 99% of it is tunnelling between modes, which this method overestimates across weakly bound chains or molecules.", "The heat capacity is 2.75 MJ/(m³ K). In displacements as large as classical thermal motion's, the cubic forces are 28% of the harmonic ones. The strongest bonds set that figure, which says little of a loosely held atom. Over all the modes, most of which carry little heat, the phonons' widths are on average 92.5% of their frequencies, and would be 6.6% without four-phonon scattering. Four-phonon collisions make 65% of the scattering of those that carry the heat.", "Half of the heat is carried by phonons below 42 cm⁻¹, and nine tenths below 80, in a spectrum that reaches 2701 and whose widest gap runs from 1177 to 1666. Half is carried by free paths of over 0.83 nm, in modes that hold 0.34% of the heat capacity. Half is carried by phonons that are faster than 2.7 km/s, and half by those that live longer than 0.24 ps. These medians follow whichever modes still carry the heat, so more scattering can raise them.", "By frequency, 4% of the heat is carried below 20 cm⁻¹, and from there, in steps of 10 cm⁻¹, the shares are 21, 22, 11, 16, 7, 9, 5 and 4%, with 2% above 100. By branch, counted from the lowest at each wavevector, the first 6 carry 27, 37, 30, 4, 1 and 0%, and the other 42 together 1%.", "These are the 8 modes with the largest shares of the heat on this mesh of 441 wavevectors, each with its number of equivalent wavevectors, its frequency, speed and lifetime, and their joint share: branch 3 at q = (0, 0, 1/7), ×2, 36 cm⁻¹, 4.0 km/s, 0.85 ps, 7.3%; branch 3 at q = (0, 1/7, 1/7), ×4, 55 cm⁻¹, 4.4 km/s, 0.24 ps, 4.1%; branch 3 at q = (1/9, 0, 0), ×2, 42 cm⁻¹, 4.2 km/s, 0.40 ps, 4.0%; branch 2 at q = (1/9, 0, 0), ×2, 28 cm⁻¹, 2.9 km/s, 0.81 ps, 3.8%; branch 1 at q = (0, 1/7, 0), ×2, 17 cm⁻¹, 2.2 km/s, 1.5 ps, 3.6%; branch 2 at q = (1/9, 1/7, 0), ×4, 34 cm⁻¹, 2.8 km/s, 0.49 ps, 3.6%; branch 1 at q = (0, 1/7, 1/7), ×4, 24 cm⁻¹, 2.1 km/s, 0.90 ps, 3.4%; branch 2 at q = (0, 1/7, 1/7), ×4, 31 cm⁻¹, 2.7 km/s, 0.45 ps, 2.9%. The modes nearest Γ also stand for the longer waves that the mesh misses, so their shares, and those of the lowest frequencies, depend on the mesh. The four-phonon rates are sampled at random, so the lifetime and share of a mode that is scattered mostly that way can be far off.", "It would be 98% higher without four-phonon scattering, the same with one isotope of each element, and the same by relaxation times. Tunnelling between modes gives 99% of it, or 6.3 W/(m K), which is left out of the shares of the heat above. In grains of 100 nm, whose walls scatter every phonon, it is 6.32 W/(m K), or 100% as much. That includes 6.3 W/(m K) of tunnelling, which was calculated again with the walls' scattering added to the modes' widths. Of the heat in those grains, tunnelling aside, half is carried below 42 cm⁻¹ and nine tenths below 81, and the lowest three branches carry 94%. Tunnelling isn't calculated again for the mean values without four-phonon scattering and with one isotope of each element, but is held at 6.3 W/(m K).", "By the fitted force constants, the lowest optical mode at Γ is 90 cm⁻¹, moving the atoms mostly along a, with 78% of its kinetic energy on B and 22% on H; and the lowest mode of the waves that double the cell, at q = (0, 1/2, 1/2), is 59 cm⁻¹, with 78% of its kinetic energy on B and 22% on H. A mode can be low because its atoms are heavy, so these shares needn't show which atom is held most loosely.", "At 600 K its phonons are strongly damped. Heat then also shifts their frequencies, which is left out, and can change the value by a third or more. The widths and the four-phonon share may be too high, and the conductivity too low, since the crystal has stiff bonds, with phonons up to 2701 cm⁻¹, and where such bonds swing, as in a molecular ion, this method can overstate four-phonon scattering. Hydrogen's zero-point motion is large, and its effect on the force constants is left out. In our test, r²SCAN gave LiH 1.5 times its measured conductivity, and NaH 3 times a pressed pellet's.", "A separate calculation of its harmonic spectrum, by frozen waves, found no imaginary mode at its own wavevectors.", "The remaining notes are on the crystal's structure and ground state.", "Its volume ends 12% smaller than in the measured structure from which it began. The calculation leaves out thermal and zero-point expansion."]}, "run_times": {"this_property": ["Drawing of randomly displaced supercells: 3 s on 4 vCPUs (Intel Xeon).", "r²SCAN+rVV10 single point, 90 runs: from 2 s (48 atoms, 12 k-points) to 14 s (80 atoms, 32 k-points) on 16 vCPUs, summing to 9.0 min.", "r²SCAN DFPT permittivity and Born charges with their ground state (16 atoms, 72 k-points, further k-points of its own for the field's response): 10 s on 16 vCPUs (Intel Xeon).", "phono3py and FourPhonon, phonon Boltzmann transport with three-phonon scattering and randomly sampled four-phonon processes, after a fit of force constants to given forces (16 atoms, 441 three-phonon q-points): 6.5 min on 16 vCPUs (Intel Xeon).", "Together these used 4.2 vCPU-hours."]}}